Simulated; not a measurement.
{"formula": "Eu2CuGe4O12", "space_group": "P-1", "property": "magnetic ground state among collinear orders", "method": {"name": "r²SCAN", "program": "dft", "known_error": "On compounds whose moments are Eu's in our tests, it told rightly whether a magnet has a net moment or is an antiferromagnet in 40 of 65, gave a net moment to 25 of the 51 antiferromagnets, and gave moments to all 6 that have no magnetic order. Its competing phases and elements may have used any of our builds. Put on one zero, their energies agreed within 0.13 meV per atom in nine of ten, but about one magnetic run in fifty ended in another state."}, "notes": ["The moments are spins alone, and a site's is that within a sphere whose radius is about 0.4 of its atom's shortest bond.", "A label such as O4 counts that element's sites, in the structure's order.", "r²SCAN puts Eu's filled 4f levels too high, which narrows the gap of a compound of divalent Eu or closes it, and its volume can be 5% too small. It also binds trivalent Eu too weakly, by about 0.6 eV for each Eu atom beyond its usual error, in our test against measurement. r²SCAN binds monovalent Cu in oxides too weakly against divalent Cu and the metal, by about 0.1 eV for each Cu atom in our test against measurement. So it makes Cu₂O unstable against CuO and Cu, though the real one is stable.", "Beside the open 4f shell of trivalent Ce, Eu or Yb, the gap in r²SCAN usually opens at the 4f levels, and was 4 to 8 times too narrow in our tests on five oxides."], "caution": "Some of these results are doubtful; see the notes after them.", "structure": {"cell": {"a": 4.922, "b": 7.318, "c": 8.033, "alpha": 66.46, "beta": 86.85, "gamma": 76.83}, "sites": [["Eu", "2i", 0.0466, 0.7698, 0.4529], ["Cu", "1a", 0, 0, 0], ["Ge", "2i", 0.4231, 0.3852, 0.7964], ["Ge", "2i", 0.4588, 0.1727, 0.2153], ["O", "2i", 0.2294, 0.4203, 0.6085], ["O", "2i", 0.2316, 0.069, 0.3812], ["O", "2i", 0.247, 0.7706, 0.1872], ["O", "2i", 0.25, 1.0024, 0.8036], ["O", "2i", 0.2634, 0.3072, 0.0068], ["O", "2i", 0.4186, 0.6526, 0.721]], "relaxed_in": "r²SCAN", "starting_structure": "a calculated one from the Alexandria database"}, "values": {"magnetic_order": "ferromagnetic", "kind_of_order_is_decided_in_this_method": false, "net_moment_μB_per_formula_unit": 13.0, "magnetisation_T": 0.59, "site_moments_μB": {"Eu": 5.95, "Cu": 0.67, "O4": 0.04}, "list_of_orders": [{"order": "spins opposed in none of the Cu–Cu pairs at 4.92 Å, all at 7.32 Å and none of the Eu–Eu pairs at 3.67 Å", "energy_meV_per_magnetic_atom": -0.1}, {"order": "parallel spins", "energy_meV_per_magnetic_atom": 0}, {"order": "spins opposed in all of the Cu–Cu pairs at 4.92 Å, all at 7.32 Å and all of the Eu–Eu pairs at 3.67 Å", "energy_meV_per_magnetic_atom": 0.4}, {"order": "Cu opposed to Eu", "energy_meV_per_magnetic_atom": 7.2}]}, "ground_state": {"method": "r²SCAN", "program": "dft", "energy_above_hull_meV_per_atom": 34}, "notes_on_the_results": {"notes": ["By their coarse meshes of k-points, the list's energies can be several meV off.", "Its Eu has a moment of about 6 μB, which marks it as trivalent, or nearly so. The real trivalent ion has no moment in its ground state, since its orbital moment, which is left out here, cancels its spin. r²SCAN also puts its one empty majority-spin 4f level at or just above the Fermi level, which closes any real gap or makes it far too narrow.", "The magnetic order is undecided, since the lowest states are too close to rank with confidence. One of them has opposed spins and no net moment, and the values are for another.", "No state is clearly lower than this one, of those found from 19 collinear starts. The list's distances and energies, per Eu or Cu atom, are from rougher runs with fewer k-points, on the structure relaxed from parallel spins. With the full k-points, and relaxed only where that promised a gain, the best other state lies 0.1 meV per Eu or Cu atom lower. That is so slight that parallel spins are shown by convention. The gap depends on the order: in r²SCAN and on the same k-points, another state, with opposed spins and no net moment, has a gap that is 0.05 eV wider. In the rougher runs, an opposed order at +0.4 meV per Eu or Cu atom has a gap in r²SCAN that is 0.12 eV wider than parallel spins'. The list leaves out further states, from +0.6 up."]}}